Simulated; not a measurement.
{"material": "Pd₂Ga on ZnO(10-10)", "family": "contacts to zinc oxide and gallium oxide", "design": {"semiconductor": "ZnO", "face": "(10-10)", "contact": "Pd2Ga"}, "name": "Pd₂Ga on ZnO(10-10)", "semiconductor": "ZnO", "semiconductor_face": "(10-10)", "contact": "Pd2Ga", "contact_structure": "relaxed from COD 8102983", "contact_space_group": "Pnma", "spin": "none, so any magnetic order is left out", "terminating_element": null, "segregated_element": null, "method": "Periodic cells of alternating semiconductor and contact, each with two interfaces and its own orientation of the contact, which takes the strain. The learned potential PET-MAD chose each cell's endings and arrangement. Our DFT code then relaxed all but the semiconductor's middle in r²SCAN (PAW, 480 eV). A barrier joins r²SCAN's Fermi level to the bulk's HSE06 band edges through the electrostatic potential in that middle, with spin–orbit coupling in the valence edge. It and the interface energy are means of the cell's two interfaces. The interface energy is against the bulk semiconductor and the strained contact, whose strain energy is the learned potential's, at the chemical potentials given, which are in the middle of any range that is left free, and against the pure element for any added atoms. That with no reservoir has each cell at the potentials that favour it least, of those that the two crystals allow. A relaxation has settled once its forces are under 0.12 eV/Å and the next step promises under 0.03 eV, or once they are under 0.35 eV/Å and two steps have gained under 0.03 eV.", "check_against_measurements": {"summary": "This method failed its comparison with measurements on such contacts. Against published electron barriers of 28 contacts on ZnO and β-Ga₂O₃, it was 0.57 eV off (root mean square), and 0.28 eV too low on average. The difference between two contacts was 0.75 eV off, which is worse than the 0.25 eV of predicting none, as it makes barriers vary with the metal far more than measured ones do. Compounds and interface energies are unchecked. That comparison came before the search was made to favour stoichiometric faces, and a rerun of most of its cases was still worse than predicting none. The calculated gaps of ZnO and β-Ga₂O₃ are only 2.50 and 4.19 eV, against a measured 3.35 (as quoted in Allen's thesis, University of Canterbury, 2008) and 4.88 (as quoted by Mock et al., Physical Review B 96, 245205, 2017), so hole barriers are probably too low. So these values are this method's, and aren't known to be a real contact's.", "properties": {}}, "notes": ["every interface is clean and at 0 K; the search lets the outer 3 to 4 Å of each crystal mix, which for a reactive metal can take up most or all of the contact, as that may be only 11 Å thick", "the search is short and can miss the lowest arrangement, and the barriers have no image lowering or band bending", "the k-mesh is shifted to leave out the zone's centre, so states at a band's very edge aren't sampled; a negative barrier means that the Fermi level lies in the band, and its size is rough", "VASP supplied the band edges' small steps from the k-mesh to the true extrema, and the spin–orbit shift", "in choosing the cells, any more or less O than a stoichiometric face has was priced at whichever end of the semiconductor's range of chemical potentials favours it least"], "caution": "Some of these results are doubtful; see the notes after them.", "electron_barrier_eV": 0.06, "hole_barrier_eV": 2.44, "hse06_band_gap_eV": 2.5, "interface_energy_J_per_m2": 1.27, "interface_energy_with_no_reservoir_J_per_m2": 1.65, "values_are": "means over the cells", "cells_without_a_result": 0, "barrier_standard_error_eV": 0.19, "barrier_standard_error_is": "from the 0.27 eV by which such a contact's cells usually scatter", "chemical_potentials_against_the_elements_eV": {"Zn": -1.64, "O": -1.64, "Pd": -0.49, "Ga": -0.98}, "cells": [{"contact_face": "(001)", "contact_strains_percent": [6.5, -5.7], "area_angstrom2": 67.7, "formula": "Ga24O64Pd42Zn64", "electron_barrier_eV": 0.02, "hole_barrier_eV": 2.48, "interface_energy_J_per_m2": 1.2, "k_mesh": [6, 2, 1], "largest_force_eV_per_angstrom": 0.023, "relaxation_settled": true, "thickest_mixed_layer_angstrom": 0.0, "contact_atoms": 66, "contact_atoms_over_3.6_angstrom_from_the_semiconductors": 46, "structure_from_the_learned_potential": {"lattice_angstrom": [[0.0, 5.226, 0.0], [-12.955, 0.0, 0.0], [-5.39, 0.017, 37.38]], "species": ["Pd", "Pd", "Pd", "Pd", "Pd", "Pd", "Ga", "Ga", "Ga", "Pd", "Pd", "Pd", "Pd", "Pd", "Pd", "Ga", "Ga", "Ga", "Zn", "Zn", "O", "O", "O", "O", "Zn", "Zn", "O", "O", "Zn", "Zn", "Zn", "O", "O", "Zn", "O", "O", "O", "Zn", "Zn", "Zn", "Zn", "O", "O", "O", "O", "O", "Zn", "Zn", "Zn", "Zn", "Zn", "O", "Zn", "O", "Zn", "O", "Zn", "O", "Zn", "O", "Zn", "O", "Zn", "O", "Zn", "O", "Zn", "O", "Zn", "O", "Zn", "O", "Zn", "O", "Zn", "O", "Zn", "O", "Zn", "O", "Zn", "O", "Zn", "O", "Zn", "O", "Zn", "O", "Zn", "O", "Zn", "O", "Zn", "O", "Zn", "O", "Zn", "O", "Zn", "O", "Zn", "O", "Zn", "O", "Zn", "O", "Zn", "O", "Zn", "O", "Zn", "O", "Zn", "O", "Zn", "Zn", "Zn", "Zn", "O", "O", "O", "O", "O", "Zn", "Zn", "Zn", "Zn", "O", "O", "O", "Zn", "O", "O", "Zn", "Zn", "Zn", "O", "O", "Zn", "Zn", "O", "O", "O", "O", "Zn", "Zn", "Ga", "Ga", "Ga", "Pd", "Pd", "Pd", "Pd", "Pd", "Pd", "Ga", "Ga", "Ga", "Pd", "Pd", "Pd", "Pd", "Pd", "Pd", "Ga", "Ga", "Ga", "Pd", "Pd", "Pd", "Pd", "Pd", "Pd", "Ga", "Ga", "Ga", "Pd", "Pd", "Pd", "Pd", "Pd", "Pd", "Ga", "Ga", "Ga", "Pd", "Pd", "Pd", "Pd", "Pd", "Pd", "Ga", "Ga", "Ga"], "cartesian_positions_angstrom": [[-7.563, 0.882, -15.298], [-11.873, 0.898, -15.252], [-3.257, 0.868, -15.17], [-7.526, 3.484, -14.523], [-11.92, 3.498, -14.508], [-3.238, 3.456, -14.279], [-5.355, 4.713, -13.622], [-1.129, 4.708, -13.581], [-9.72, 4.591, -13.611], [-9.72, 1.923, -13.438], [-1.041, 2.032, -13.217], [-5.443, 2.036, -13.23], [-7.552, 0.266, -12.636], [-11.887, 0.265, -12.608], [-3.249, 0.438, -12.462], [-11.713, 2.727, -12.088], [-7.719, 2.728, -12.096], [-3.245, 2.914, -11.746], [-4.782, 0.044, -10.413], [-1.7, 0.046, -10.417], [-4.656, 3.25, -10.319], [-1.827, 3.251, -10.316], [-8.019, 3.198, -10.258], [-11.416, 3.197, -10.25], [-8.065, 5.237, -10.233], [-11.368, 5.234, -10.21], [-0.1, 0.601, -9.372], [-6.384, 0.601, -9.375], [-6.298, 2.583, -9.391], [-0.186, 2.583, -9.389], [-9.715, 2.573, -9.383], [-9.713, 0.59, -9.341], [-3.24, 0.629, -9.246], [-3.241, 2.57, -9.066], [-6.455, 3.22, -7.535], [-0.024, 3.219, -7.533], [-9.716, 3.214, -7.531], [-0.03, 5.205, -7.479], [-6.452, 5.206, -7.482], [-3.241, 5.224, -7.39], [-9.716, 5.196, -7.437], [-3.24, 3.259, -7.301], [-11.352, 0.611, -6.568], [-8.082, 0.612, -6.567], [-4.878, 0.629, -6.515], [-1.603, 0.629, -6.514], [-11.346, 2.6, -6.574], [-8.086, 2.6, -6.573], [-4.906, 2.599, -6.478], [-1.574, 2.599, -6.477], [-4.86, 0.005, -4.642], [-4.865, 3.257, -4.647], [-1.618, 0.005, -4.64], [-1.612, 3.257, -4.646], [-11.338, 0.003, -4.669], [-11.335, 3.24, -4.712], [-8.094, 0.003, -4.668], [-8.097, 3.24, -4.712], [-6.478, 2.62, -3.74], [-6.478, 0.64, -3.74], [-3.239, 2.62, -3.74], [-3.239, 0.64, -3.74], [0.0, 2.62, -3.74], [0.0, 0.64, -3.74], [-9.716, 2.62, -3.74], [-9.716, 0.64, -3.74], [-3.239, 0.008, -1.87], [-3.239, 3.253, -1.87], [0.0, 0.008, -1.87], [0.0, 3.253, -1.87], [-9.716, 0.008, -1.87], [-9.716, 3.253, -1.87], [-6.478, 0.008, -1.87], [-6.478, 3.253, -1.87], [-4.858, 2.62, -0.935], [-4.858, 0.64, -0.935], [-1.619, 2.62, -0.935], [-1.619, 0.64, -0.935], [-11.336, 2.62, -0.935], [-11.336, 0.64, -0.935], [-8.097, 2.62, -0.935], [-8.097, 0.64, -0.935], [-1.619, 0.008, 0.935], [-1.619, 3.253, 0.935], [-11.336, 0.008, 0.935], [-11.336, 3.253, 0.935], [-8.097, 0.008, 0.935], [-8.097, 3.253, 0.935], [-4.858, 0.008, 0.935], [-4.858, 3.253, 0.935], [-3.239, 2.62, 1.87], [-3.239, 0.64, 1.87], [0.0, 2.62, 1.87], [0.0, 0.64, 1.87], [-9.716, 2.62, 1.87], [-9.716, 0.64, 1.87], [-6.478, 2.62, 1.87], [-6.478, 0.64, 1.87], [0.0, 0.008, 3.74], [0.0, 3.253, 3.74], [-9.716, 0.008, 3.74], [-9.716, 3.253, 3.74], [-6.478, 0.008, 3.74], [-6.478, 3.253, 3.74], [-3.239, 0.008, 3.74], [-3.239, 3.253, 3.74], [-1.621, 2.62, 4.642], [-1.627, 0.647, 4.645], [-11.334, 2.62, 4.643], [-11.329, 0.647, 4.646], [-8.099, 2.618, 4.67], [-8.097, 0.63, 4.71], [-4.856, 2.618, 4.67], [-4.859, 0.63, 4.711], [-1.666, 5.219, 6.478], [-11.289, 5.219, 6.478], [-4.848, 5.221, 6.575], [-8.108, 5.221, 6.574], [-1.636, 3.25, 6.514], [-11.316, 3.249, 6.515], [-4.841, 3.232, 6.568], [-8.113, 3.233, 6.567], [-12.955, 0.656, 7.3], [-6.478, 2.596, 7.438], [-12.954, 2.622, 7.392], [-9.742, 2.604, 7.485], [-3.209, 2.603, 7.481], [-6.478, 0.613, 7.53], [-3.216, 0.616, 7.534], [-9.74, 0.617, 7.535], [0.0, 5.194, 9.066], [0.002, 3.254, 9.248], [-6.48, 3.219, 9.34], [-6.48, 5.203, 9.383], [-3.053, 5.21, 9.39], [-9.898, 5.212, 9.391], [-9.81, 3.229, 9.375], [-3.138, 3.227, 9.372], [-8.126, 2.645, 10.235], [-4.826, 2.641, 10.213], [-4.78, 0.604, 10.249], [-8.177, 0.605, 10.257], [-11.541, 0.653, 10.315], [-1.412, 0.652, 10.319], [-11.41, 2.674, 10.412], [-1.54, 2.672, 10.416], [-12.947, 0.326, 11.744], [-4.48, 0.131, 12.083], [-8.468, 0.131, 12.091], [-12.948, 3.069, 12.457], [-4.306, 2.896, 12.608], [-8.642, 2.9, 12.633], [-2.198, 4.664, 13.216], [-10.752, 4.666, 13.228], [-6.473, 4.55, 13.441], [-6.471, 1.992, 13.599], [-10.836, 2.12, 13.616], [-2.106, 2.116, 13.58], [-12.954, 0.863, 14.274], [-4.274, 0.903, 14.503], [-8.67, 0.89, 14.516], [-12.942, 3.501, 15.165], [-4.323, 3.529, 15.25], [-8.635, 3.514, 15.294], [-10.797, 4.743, 15.826], [-2.146, 4.739, 15.813], [-6.483, 4.734, 15.985], [-10.8, 1.992, 16.213], [-2.148, 1.998, 16.17], [-6.476, 1.992, 16.22], [-12.956, 0.29, 17.16], [-4.311, 0.274, 17.262], [-8.646, 0.281, 17.286], [-12.95, 2.758, 17.57], [-4.318, 2.74, 17.612], [-8.64, 2.741, 17.685], [-10.817, 3.994, 18.321], [-2.143, 3.974, 18.308], [-6.479, 3.97, 18.409], [-10.775, 1.381, 19.056], [-2.159, 1.356, 18.97], [-6.494, 1.362, 19.069], [-12.949, 0.127, 19.689], [-4.317, 0.127, 19.763], [-8.638, 0.144, 19.803], [-12.946, 2.894, 20.087], [-4.324, 2.886, 20.113], [-8.633, 2.903, 20.213], [-10.789, 4.599, 21.161], [-2.158, 4.599, 21.153], [-6.486, 4.606, 21.208], [-10.788, 2.125, 21.552], [-2.148, 2.116, 21.396], [-6.484, 2.122, 21.567]]}, "structure_relaxed_in_r2scan": {"lattice_angstrom": [[0.0, 5.226, 0.0], [-12.955, 0.0, 0.0], [-5.381, 0.006, 37.364]], "species": ["Pd", "Pd", "Pd", "Pd", "Pd", "Pd", "Ga", "Ga", "Ga", "Pd", "Pd", "Pd", "Pd", "Pd", "Pd", "Ga", "Ga", "Ga", "Zn", "Zn", "O", "O", "O", "O", "Zn", "Zn", "O", "O", "Zn", "Zn", "Zn", "O", "O", "Zn", "O", "O", "O", "Zn", "Zn", "Zn", "Zn", "O", "O", "O", "O", "O", "Zn", "Zn", "Zn", "Zn", "Zn", "O", "Zn", "O", "Zn", "O", "Zn", "O", "Zn", "O", "Zn", "O", "Zn", "O", "Zn", "O", "Zn", "O", "Zn", "O", "Zn", "O", "Zn", "O", "Zn", "O", "Zn", "O", "Zn", "O", "Zn", "O", "Zn", "O", "Zn", "O", "Zn", "O", "Zn", "O", "Zn", "O", "Zn", "O", "Zn", "O", "Zn", "O", "Zn", "O", "Zn", "O", "Zn", "O", "Zn", "O", "Zn", "O", "Zn", "O", "Zn", "O", "Zn", "O", "Zn", "Zn", "Zn", "Zn", "O", "O", "O", "O", "O", "Zn", "Zn", "Zn", "Zn", "O", "O", "O", "Zn", "O", "O", "Zn", "Zn", "Zn", "O", "O", "Zn", "Zn", "O", "O", "O", "O", "Zn", "Zn", "Ga", "Ga", "Ga", "Pd", "Pd", "Pd", "Pd", "Pd", "Pd", "Ga", "Ga", "Ga", "Pd", "Pd", "Pd", "Pd", "Pd", "Pd", "Ga", "Ga", "Ga", "Pd", "Pd", "Pd", "Pd", "Pd", "Pd", "Ga", "Ga", "Ga", "Pd", "Pd", "Pd", "Pd", "Pd", "Pd", "Ga", "Ga", "Ga", "Pd", "Pd", "Pd", "Pd", "Pd", "Pd", "Ga", "Ga", "Ga"], "cartesian_positions_angstrom": [[-7.566, 0.894, -15.303], [-11.881, 0.907, -15.258], [-3.264, 0.895, -15.173], [-7.519, 3.487, -14.498], [-11.928, 3.498, -14.486], [-3.237, 3.479, -14.282], [-5.365, 4.722, -13.603], [-1.119, 4.715, -13.56], [-9.72, 4.571, -13.592], [-9.718, 1.896, -13.446], [-1.045, 2.028, -13.189], [-5.439, 2.036, -13.201], [-7.557, 0.279, -12.626], [-11.877, 0.278, -12.602], [-3.247, 0.434, -12.462], [-11.698, 2.741, -12.102], [-7.734, 2.741, -12.107], [-3.246, 2.928, -11.774], [-4.794, 0.066, -10.427], [-1.685, 0.066, -10.432], [-4.642, 3.28, -10.307], [-1.838, 3.28, -10.307], [-8.017, 3.203, -10.257], [-11.417, 3.201, -10.252], [-8.067, 5.234, -10.226], [-11.365, 5.23, -10.205], [-0.092, 0.616, -9.368], [-6.39, 0.616, -9.372], [-6.29, 2.598, -9.416], [-0.192, 2.597, -9.415], [-9.715, 2.575, -9.399], [-9.713, 0.593, -9.334], [-3.239, 0.646, -9.259], [-3.239, 2.586, -9.073], [-6.453, 3.225, -7.534], [-0.026, 3.225, -7.533], [-9.716, 3.216, -7.529], [-0.033, 5.21, -7.495], [-6.447, 5.211, -7.498], [-3.239, 5.229, -7.419], [-9.715, 5.198, -7.447], [-3.239, 3.266, -7.291], [-11.353, 0.615, -6.565], [-8.079, 0.615, -6.564], [-4.875, 0.633, -6.512], [-1.605, 0.633, -6.511], [-11.349, 2.602, -6.586], [-8.084, 2.603, -6.586], [-4.906, 2.602, -6.484], [-1.574, 2.602, -6.484], [-4.859, 0.004, -4.652], [-4.866, 3.257, -4.64], [-1.619, 0.004, -4.651], [-1.612, 3.257, -4.64], [-11.339, 0.002, -4.68], [-11.336, 3.24, -4.707], [-8.093, 0.002, -4.68], [-8.096, 3.24, -4.707], [-6.478, 2.62, -3.74], [-6.478, 0.64, -3.74], [-3.239, 2.62, -3.74], [-3.239, 0.64, -3.74], [0.0, 2.62, -3.74], [0.0, 0.64, -3.74], [-9.716, 2.62, -3.74], [-9.716, 0.64, -3.74], [-3.239, 0.008, -1.87], [-3.239, 3.253, -1.87], [0.0, 0.008, -1.87], [0.0, 3.253, -1.87], [-9.716, 0.008, -1.87], [-9.716, 3.253, -1.87], [-6.478, 0.008, -1.87], [-6.478, 3.253, -1.87], [-4.858, 2.62, -0.935], [-4.858, 0.64, -0.935], [-1.619, 2.62, -0.935], [-1.619, 0.64, -0.935], [-11.336, 2.62, -0.935], [-11.336, 0.64, -0.935], [-8.097, 2.62, -0.935], [-8.097, 0.64, -0.935], [-1.619, 0.008, 0.935], [-1.619, 3.253, 0.935], [-11.336, 0.008, 0.935], [-11.336, 3.253, 0.935], [-8.097, 0.008, 0.935], [-8.097, 3.253, 0.935], [-4.858, 0.008, 0.935], [-4.858, 3.253, 0.935], [-3.239, 2.62, 1.87], [-3.239, 0.64, 1.87], [0.0, 2.62, 1.87], [0.0, 0.64, 1.87], [-9.716, 2.62, 1.87], [-9.716, 0.64, 1.87], [-6.478, 2.62, 1.87], [-6.478, 0.64, 1.87], [0.0, 0.008, 3.74], [0.0, 3.253, 3.74], [-9.716, 0.008, 3.74], [-9.716, 3.253, 3.74], [-6.478, 0.008, 3.74], [-6.478, 3.253, 3.74], [-3.239, 0.008, 3.74], [-3.239, 3.253, 3.74], [-1.62, 2.618, 4.652], [-1.627, 0.646, 4.639], [-11.335, 2.618, 4.653], [-11.328, 0.646, 4.639], [-8.1, 2.617, 4.681], [-8.098, 0.63, 4.706], [-4.855, 2.617, 4.681], [-4.858, 0.629, 4.706], [-1.666, 5.22, 6.484], [-11.289, 5.221, 6.485], [-4.845, 5.221, 6.586], [-8.11, 5.222, 6.586], [-1.634, 3.251, 6.511], [-11.319, 3.251, 6.512], [-4.841, 3.233, 6.565], [-8.115, 3.234, 6.564], [-12.955, 0.66, 7.291], [-6.479, 2.593, 7.448], [-12.955, 2.623, 7.42], [-9.747, 2.606, 7.5], [-3.206, 2.605, 7.496], [-6.478, 0.611, 7.529], [-3.214, 0.619, 7.533], [-9.741, 0.62, 7.534], [-0.001, 5.208, 9.074], [-0.0, 3.268, 9.258], [-6.481, 3.217, 9.335], [-6.48, 5.199, 9.399], [-3.048, 5.22, 9.416], [-9.905, 5.221, 9.417], [-9.804, 3.24, 9.372], [-3.147, 3.238, 9.368], [-8.127, 2.633, 10.227], [-4.829, 2.629, 10.207], [-4.778, 0.6, 10.253], [-8.178, 0.602, 10.258], [-11.553, 0.679, 10.306], [-1.402, 0.678, 10.308], [-11.4, 2.69, 10.428], [-1.554, 2.689, 10.432], [-12.949, 0.328, 11.776], [-4.498, 0.141, 12.104], [-8.461, 0.142, 12.108], [-12.949, 3.06, 12.463], [-4.319, 2.904, 12.604], [-8.64, 2.905, 12.626], [-2.196, 4.654, 13.192], [-10.758, 4.662, 13.203], [-6.479, 4.522, 13.448], [-6.477, 1.971, 13.592], [-10.832, 2.123, 13.604], [-2.123, 2.115, 13.562], [-12.96, 0.879, 14.283], [-4.27, 0.898, 14.488], [-8.679, 0.887, 14.5], [-12.939, 3.52, 15.174], [-4.321, 3.531, 15.261], [-8.636, 3.519, 15.304], [-10.799, 4.763, 15.831], [-2.146, 4.76, 15.82], [-6.48, 4.755, 15.996], [-10.809, 1.997, 16.2], [-2.135, 2.006, 16.156], [-6.476, 1.998, 16.213], [-12.956, 0.296, 17.18], [-4.301, 0.291, 17.269], [-8.648, 0.303, 17.287], [-12.948, 2.745, 17.566], [-4.312, 2.737, 17.603], [-8.647, 2.744, 17.672], [-10.816, 3.981, 18.317], [-2.14, 3.952, 18.305], [-6.476, 3.948, 18.398], [-10.77, 1.368, 19.05], [-2.154, 1.335, 18.969], [-6.491, 1.338, 19.063], [-12.939, 0.128, 19.693], [-4.318, 0.121, 19.763], [-8.638, 0.129, 19.799], [-12.937, 2.912, 20.079], [-4.329, 2.901, 20.098], [-8.629, 2.906, 20.187], [-10.775, 4.605, 21.165], [-2.153, 4.606, 21.153], [-6.493, 4.614, 21.211], [-10.785, 2.146, 21.535], [-2.149, 2.138, 21.371], [-6.483, 2.143, 21.548]]}}, {"contact_face": "(001)", "contact_strains_percent": [6.7, -5.8], "area_angstrom2": 67.7, "formula": "Ga23O64Pd39Zn64", "electron_barrier_eV": 0.1, "hole_barrier_eV": 2.4, "interface_energy_J_per_m2": 1.35, "rough_electron_barriers_at_the_semiconductors_upper_and_lower_faces_from_the_field_in_its_middle_eV": [0.02, 0.17], "k_mesh": [4, 4, 1], "largest_force_eV_per_angstrom": 0.068, "relaxation_settled": true, "thickest_mixed_layer_angstrom": 0.0, "contact_atoms": 62, "contact_atoms_over_3.6_angstrom_from_the_semiconductors": 42, "structure_from_the_learned_potential": {"lattice_angstrom": [[6.478, 0.0, 0.0], [0.0, 10.451, 0.0], [1.906, -5.224, 36.486]], "species": ["Pd", "Pd", "Pd", "Pd", "Pd", "Pd", "Ga", "Ga", "Ga", "Pd", "Pd", "Pd", "Pd", "Pd", "Ga", "Pd", "Ga", "Ga", "Zn", "Zn", "O", "O", "O", "Zn", "O", "Zn", "Zn", "O", "Zn", "O", "O", "O", "Zn", "Zn", "O", "O", "Zn", "Zn", "Zn", "O", "Zn", "O", "O", "O", "O", "O", "Zn", "Zn", "Zn", "Zn", "Zn", "O", "Zn", "O", "Zn", "O", "Zn", "O", "Zn", "O", "Zn", "O", "Zn", "O", "Zn", "O", "Zn", "O", "Zn", "O", "Zn", "O", "Zn", "O", "Zn", "O", "Zn", "O", "Zn", "O", "Zn", "O", "Zn", "O", "Zn", "O", "Zn", "O", "Zn", "O", "Zn", "O", "Zn", "O", "Zn", "O", "Zn", "O", "Zn", "O", "Zn", "O", "Zn", "O", "Zn", "O", "Zn", "O", "Zn", "O", "Zn", "O", "Zn", "O", "Zn", "Zn", "Zn", "Zn", "O", "O", "O", "O", "O", "O", "O", "O", "Zn", "Zn", "Zn", "Zn", "Zn", "Zn", "Zn", "Zn", "O", "O", "O", "O", "O", "O", "Zn", "O", "Zn", "O", "Zn", "Zn", "Ga", "Ga", "Pd", "Ga", "Pd", "Pd", "Ga", "Pd", "Ga", "Pd", "Pd", "Pd", "Pd", "Pd", "Ga", "Ga", "Ga", "Pd", "Pd", "Pd", "Pd", "Pd", "Pd", "Ga", "Ga", "Ga", "Pd", "Pd", "Pd", "Pd", "Pd", "Pd", "Ga", "Ga", "Ga", "Pd", "Pd", "Pd", "Pd", "Pd", "Pd", "Ga", "Ga", "Ga"], "cartesian_positions_angstrom": [[4.871, 4.486, -15.123], [0.613, 0.981, -15.024], [2.72, 8.082, -15.023], [0.496, 6.45, -14.613], [2.707, 2.783, -14.489], [4.939, 9.648, -14.322], [4.783, 1.735, -13.608], [0.779, 8.982, -13.614], [2.451, 5.146, -13.597], [0.278, 3.434, -13.461], [4.428, 6.659, -13.434], [2.758, 0.113, -12.901], [0.023, 0.583, -12.326], [4.254, 3.903, -12.347], [6.345, 5.632, -12.346], [1.898, 7.206, -12.185], [4.215, 8.651, -12.097], [1.937, 2.343, -11.997], [1.678, 10.378, -10.406], [1.642, 5.247, -10.358], [4.786, 8.548, -10.284], [1.701, 3.217, -10.299], [1.614, 8.416, -10.258], [4.876, 0.142, -10.257], [4.84, 3.236, -10.182], [4.831, 5.184, -10.127], [6.454, 7.838, -9.402], [0.062, 0.616, -9.353], [0.018, 2.602, -9.383], [0.006, 5.845, -9.327], [3.235, 0.609, -9.324], [3.205, 5.84, -9.306], [3.186, 7.822, -9.287], [3.281, 2.58, -9.24], [6.456, 8.448, -7.52], [0.018, 3.225, -7.505], [0.012, 10.427, -7.468], [0.004, 5.205, -7.441], [3.239, 10.431, -7.44], [3.235, 8.454, -7.45], [3.222, 5.212, -7.409], [3.236, 3.238, -7.418], [4.872, 0.623, -6.554], [4.86, 5.846, -6.541], [1.618, 0.614, -6.539], [1.605, 5.861, -6.528], [1.589, 7.84, -6.54], [4.864, 7.828, -6.529], [4.886, 2.603, -6.531], [1.605, 2.591, -6.516], [4.859, 0.006, -4.664], [4.86, 8.475, -4.677], [4.859, 5.228, -4.655], [4.862, 3.247, -4.677], [1.619, -0.0, -4.654], [1.616, 8.471, -4.681], [1.618, 5.229, -4.65], [1.617, 3.25, -4.67], [3.239, 7.846, -3.74], [3.239, 5.866, -3.74], [3.239, 2.62, -3.74], [3.239, 0.64, -3.74], [6.478, 7.846, -3.74], [6.478, 5.866, -3.74], [6.478, 2.62, -3.74], [6.478, 0.64, -3.74], [6.478, 0.008, -1.87], [6.478, 8.479, -1.87], [6.478, 5.233, -1.87], [6.478, 3.253, -1.87], [3.239, 0.008, -1.87], [3.239, 8.479, -1.87], [3.239, 5.233, -1.87], [3.239, 3.253, -1.87], [4.858, 7.846, -0.935], [4.858, 5.866, -0.935], [4.858, 2.62, -0.935], [4.858, 0.64, -0.935], [1.619, 7.846, -0.935], [1.619, 5.866, -0.935], [1.619, 2.62, -0.935], [1.619, 0.64, -0.935], [1.619, 0.008, 0.935], [1.619, 8.479, 0.935], [1.619, 5.233, 0.935], [1.619, 3.253, 0.935], [4.858, 0.008, 0.935], [4.858, 8.479, 0.935], [4.858, 5.233, 0.935], [4.858, 3.253, 0.935], [6.478, 7.846, 1.87], [6.478, 5.866, 1.87], [6.478, 2.62, 1.87], [6.478, 0.64, 1.87], [3.239, 7.846, 1.87], [3.239, 5.866, 1.87], [3.239, 2.62, 1.87], [3.239, 0.64, 1.87], [3.239, 0.008, 3.74], [3.239, 8.479, 3.74], [3.239, 5.233, 3.74], [3.239, 3.253, 3.74], [6.478, 0.008, 3.74], [6.478, 8.479, 3.74], [6.478, 5.233, 3.74], [6.478, 3.253, 3.74], [1.62, 7.842, 4.664], [1.618, 5.858, 4.689], [1.619, 2.625, 4.675], [1.619, 0.642, 4.67], [4.858, 7.849, 4.658], [4.858, 5.869, 4.666], [4.858, 2.619, 4.654], [4.859, 0.641, 4.658], [4.871, 10.445, 6.502], [4.851, 5.22, 6.506], [1.618, 10.446, 6.522], [1.61, 5.218, 6.546], [4.857, 3.246, 6.531], [4.86, 8.466, 6.542], [1.63, 8.461, 6.551], [1.617, 3.239, 6.571], [3.251, 0.622, 7.43], [6.477, 0.625, 7.456], [6.455, 5.857, 7.476], [3.245, 5.85, 7.473], [0.001, 7.841, 7.455], [3.257, 2.602, 7.465], [6.456, 2.605, 7.472], [3.251, 7.831, 7.468], [3.33, 10.403, 9.256], [6.361, 5.22, 9.305], [3.306, 5.214, 9.305], [6.428, 10.45, 9.31], [0.019, 8.465, 9.338], [3.303, 3.245, 9.348], [6.402, 3.251, 9.356], [3.266, 8.418, 9.372], [1.659, 0.658, 10.078], [1.6, 5.79, 10.169], [1.628, 2.712, 10.203], [4.854, 0.643, 10.248], [1.625, 7.842, 10.3], [4.823, 5.938, 10.374], [4.917, 7.988, 10.444], [4.854, 2.615, 10.492], [1.546, 5.002, 11.882], [1.857, 0.453, 11.909], [4.397, 9.92, 12.179], [4.759, 5.833, 12.335], [0.249, 7.468, 12.504], [0.982, 2.698, 12.651], [2.497, 8.522, 12.82], [3.721, 3.668, 12.884], [5.207, 1.719, 13.158], [0.309, 10.027, 13.66], [2.538, 6.201, 13.736], [0.04, 4.873, 13.958], [4.658, 7.929, 14.177], [2.754, 1.108, 14.121], [2.257, 3.535, 14.983], [0.396, 7.121, 15.103], [4.626, 10.367, 15.145], [0.194, 1.969, 15.265], [2.323, 8.833, 15.332], [4.339, 5.146, 15.426], [4.075, 2.252, 16.296], [6.288, 9.151, 16.434], [1.815, 5.536, 16.43], [1.729, 0.482, 16.599], [3.82, 7.319, 16.654], [6.043, 3.922, 16.735], [3.857, 9.842, 17.557], [5.984, 6.401, 17.523], [1.708, 2.873, 17.575], [1.71, 8.074, 18.087], [3.856, 4.625, 18.157], [5.986, 1.186, 18.009], [3.852, 2.164, 18.938], [6.003, 9.108, 18.963], [1.732, 5.653, 18.981], [1.865, 0.396, 19.186], [4.069, 7.325, 19.254], [6.232, 3.953, 19.289], [4.42, 0.113, 20.292], [0.139, 7.009, 20.319], [2.27, 3.579, 20.31], [2.474, 8.758, 20.497], [4.705, 5.314, 20.733], [0.256, 1.796, 20.501]]}, "structure_relaxed_in_r2scan": {"lattice_angstrom": [[6.478, 0.0, 0.0], [0.0, 10.451, 0.0], [1.946, -5.185, 36.471]], "species": ["Pd", "Pd", "Pd", "Pd", "Pd", "Pd", "Ga", "Ga", "Ga", "Pd", "Pd", "Pd", "Pd", "Pd", "Ga", "Pd", "Ga", "Ga", "Zn", "Zn", "O", "O", "O", "Zn", "O", "Zn", "Zn", "O", "Zn", "O", "O", "O", "Zn", "Zn", "O", "O", "Zn", "Zn", "Zn", "O", "Zn", "O", "O", "O", "O", "O", "Zn", "Zn", "Zn", "Zn", "Zn", "O", "Zn", "O", "Zn", "O", "Zn", "O", "Zn", "O", "Zn", "O", "Zn", "O", "Zn", "O", "Zn", "O", "Zn", "O", "Zn", "O", "Zn", "O", "Zn", "O", "Zn", "O", "Zn", "O", "Zn", "O", "Zn", "O", "Zn", "O", "Zn", "O", "Zn", "O", "Zn", "O", "Zn", "O", "Zn", "O", "Zn", "O", "Zn", "O", "Zn", "O", "Zn", "O", "Zn", "O", "Zn", "O", "Zn", "O", "Zn", "O", "Zn", "O", "Zn", "Zn", "Zn", "Zn", "O", "O", "O", "O", "O", "O", "O", "O", "Zn", "Zn", "Zn", "Zn", "Zn", "Zn", "Zn", "Zn", "O", "O", "O", "O", "O", "O", "Zn", "O", "Zn", "O", "Zn", "Zn", "Ga", "Ga", "Pd", "Ga", "Pd", "Pd", "Ga", "Pd", "Ga", "Pd", "Pd", "Pd", "Pd", "Pd", "Ga", "Ga", "Ga", "Pd", "Pd", "Pd", "Pd", "Pd", "Pd", "Ga", "Ga", "Ga", "Pd", "Pd", "Pd", "Pd", "Pd", "Pd", "Ga", "Ga", "Ga", "Pd", "Pd", "Pd", "Pd", "Pd", "Pd", "Ga", "Ga", "Ga"], "cartesian_positions_angstrom": [[4.84, 4.457, -15.174], [0.574, 0.968, -15.102], [2.693, 8.068, -15.042], [0.477, 6.417, -14.618], [2.685, 2.77, -14.484], [4.909, 9.627, -14.3], [4.756, 1.709, -13.627], [0.773, 9.004, -13.606], [2.442, 5.139, -13.588], [0.242, 3.395, -13.508], [4.438, 6.627, -13.423], [2.788, 0.168, -12.829], [0.074, 0.633, -12.38], [4.256, 3.918, -12.366], [6.372, 5.592, -12.353], [1.915, 7.203, -12.225], [4.199, 8.635, -12.095], [1.925, 2.412, -11.987], [1.665, 10.403, -10.419], [1.674, 5.305, -10.348], [4.787, 8.589, -10.286], [1.703, 3.275, -10.285], [1.618, 8.445, -10.25], [4.89, 0.188, -10.302], [4.843, 3.253, -10.16], [4.845, 5.2, -10.159], [6.453, 7.878, -9.415], [0.057, 0.646, -9.347], [0.028, 2.628, -9.384], [0.016, 5.877, -9.341], [3.243, 0.63, -9.337], [3.236, 5.873, -9.3], [3.196, 7.859, -9.291], [3.275, 2.598, -9.24], [6.455, 8.465, -7.511], [0.023, 3.249, -7.493], [0.009, 10.444, -7.484], [0.01, 5.227, -7.463], [3.244, 10.449, -7.465], [3.238, 8.473, -7.437], [3.229, 5.228, -7.421], [3.235, 3.256, -7.407], [4.871, 0.636, -6.546], [4.868, 5.858, -6.536], [1.62, 0.624, -6.536], [1.609, 5.874, -6.526], [1.591, 7.855, -6.546], [4.866, 7.839, -6.531], [4.888, 2.616, -6.538], [1.607, 2.6, -6.517], [4.859, 0.009, -4.672], [4.86, 8.479, -4.669], [4.86, 5.229, -4.663], [4.862, 3.25, -4.671], [1.619, 0.002, -4.664], [1.616, 8.474, -4.674], [1.618, 5.233, -4.66], [1.617, 3.254, -4.662], [3.239, 7.846, -3.74], [3.239, 5.866, -3.74], [3.239, 2.62, -3.74], [3.239, 0.64, -3.74], [6.478, 7.846, -3.74], [6.478, 5.866, -3.74], [6.478, 2.62, -3.74], [6.478, 0.64, -3.74], [6.478, 0.008, -1.87], [6.478, 8.479, -1.87], [6.478, 5.233, -1.87], [6.478, 3.253, -1.87], [3.239, 0.008, -1.87], [3.239, 8.479, -1.87], [3.239, 5.233, -1.87], [3.239, 3.253, -1.87], [4.858, 7.846, -0.935], [4.858, 5.866, -0.935], [4.858, 2.62, -0.935], [4.858, 0.64, -0.935], [1.619, 7.846, -0.935], [1.619, 5.866, -0.935], [1.619, 2.62, -0.935], [1.619, 0.64, -0.935], [1.619, 0.008, 0.935], [1.619, 8.479, 0.935], [1.619, 5.233, 0.935], [1.619, 3.253, 0.935], [4.858, 0.008, 0.935], [4.858, 8.479, 0.935], [4.858, 5.233, 0.935], [4.858, 3.253, 0.935], [6.478, 7.846, 1.87], [6.478, 5.866, 1.87], [6.478, 2.62, 1.87], [6.478, 0.64, 1.87], [3.239, 7.846, 1.87], [3.239, 5.866, 1.87], [3.239, 2.62, 1.87], [3.239, 0.64, 1.87], [3.239, 0.008, 3.74], [3.239, 8.479, 3.74], [3.239, 5.233, 3.74], [3.239, 3.253, 3.74], [6.478, 0.008, 3.74], [6.478, 8.479, 3.74], [6.478, 5.233, 3.74], [6.478, 3.253, 3.74], [1.621, 7.839, 4.67], [1.618, 5.857, 4.689], [1.619, 2.625, 4.682], [1.619, 0.643, 4.665], [4.857, 7.847, 4.664], [4.857, 5.87, 4.662], [4.858, 2.617, 4.658], [4.86, 0.64, 4.653], [4.873, 10.448, 6.504], [4.85, 5.219, 6.509], [1.618, 10.446, 6.523], [1.613, 5.22, 6.558], [4.86, 3.246, 6.526], [4.859, 8.467, 6.54], [1.632, 8.461, 6.549], [1.621, 3.24, 6.568], [3.251, 0.624, 7.42], [6.478, 0.63, 7.446], [6.452, 5.86, 7.473], [3.249, 5.852, 7.476], [0.001, 7.842, 7.465], [3.261, 2.602, 7.479], [6.46, 2.607, 7.484], [3.252, 7.831, 7.486], [3.326, 10.405, 9.254], [6.352, 5.229, 9.315], [3.312, 5.22, 9.324], [6.429, 10.456, 9.315], [0.024, 8.471, 9.334], [3.314, 3.251, 9.348], [6.415, 3.26, 9.354], [3.266, 8.417, 9.383], [1.66, 0.686, 10.066], [1.594, 5.791, 10.159], [1.644, 2.733, 10.219], [4.853, 0.642, 10.237], [1.622, 7.839, 10.313], [4.823, 5.944, 10.39], [4.926, 7.995, 10.469], [4.871, 2.609, 10.498], [1.507, 5.033, 11.892], [1.81, 0.471, 11.905], [4.373, 9.926, 12.181], [4.766, 5.792, 12.36], [0.234, 7.465, 12.487], [0.828, 2.709, 12.621], [2.469, 8.544, 12.824], [3.604, 3.632, 12.788], [5.106, 1.723, 13.193], [0.278, 10.031, 13.636], [2.562, 6.221, 13.712], [0.098, 4.961, 14.019], [4.668, 7.931, 14.183], [2.688, 1.135, 14.094], [2.217, 3.51, 14.983], [0.419, 7.21, 15.13], [4.576, 10.351, 15.108], [0.147, 1.917, 15.282], [2.353, 8.842, 15.347], [4.293, 5.031, 15.388], [4.062, 2.214, 16.292], [6.332, 9.285, 16.413], [1.823, 5.549, 16.398], [1.78, 0.516, 16.607], [3.801, 7.25, 16.629], [6.037, 3.916, 16.721], [3.886, 9.857, 17.545], [5.983, 6.41, 17.451], [1.716, 2.899, 17.548], [1.718, 8.084, 18.073], [3.862, 4.621, 18.164], [5.997, 1.224, 18.064], [3.829, 2.146, 18.923], [6.007, 9.093, 18.918], [1.734, 5.647, 18.941], [1.883, 0.419, 19.18], [4.097, 7.357, 19.211], [6.254, 4.006, 19.275], [4.409, 0.079, 20.287], [0.126, 6.987, 20.28], [2.258, 3.565, 20.309], [2.474, 8.753, 20.449], [4.717, 5.35, 20.73], [0.272, 1.84, 20.511]]}}], "notes_on_the_results": {"notes": ["at electron barriers under 0.37 eV the Fermi level is inside r²SCAN's own conduction band, whose electrons may hold the barrier up", "the search could add or remove atoms at the chemical potentials given, as if from a reservoir, and the interface energy includes what that gained; had the two crystals been their only source, with pure elements left over, the same cells would give 1.65 J/m², or less if those elements reacted in turn"]}, "run_times": ["structure search with the learned potential PET-MAD, 2 runs (190 to 194 atoms): 835 to 1,297 s each on 16 vCPUs (AMD EPYC).", "r²SCAN relaxation in our DFT code, 2 runs (190 to 194 atoms): 274 to 401 s each on 16 vCPUs (AMD EPYC).", "r²SCAN single point in our DFT code (194 atoms): 2,239 s on 16 vCPUs (Intel Xeon).", "r²SCAN single point in our DFT code (190 atoms): 443 s on 16 vCPUs (AMD EPYC)."]}